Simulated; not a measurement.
{"material": "HfO2 with Si on 12.5% of the cation sites, stress-free", "series": ["Fluorite oxides with 4 Si on cation sites, in a cell of 32 formula units, stress-free: the host changes", "HfO2 with n Si on cation sites, in a cell of 32 formula units, stress-free: the number n changes", "HfO2 with 4 X on cation sites, in a cell of 32 formula units, stress-free: the element X changes", "HfO2 with 4 Si on cation sites, in a cell of 32 formula units, stress-free: the dopants' arrangement changes"], "method": "Plane-wave PAW DFT in our DFT code, with static nuclei, in a neutral periodic cell of 32 formula units, Hf28Si4O64. Structures were searched with the learned potential PET-MAD, which also proposed the steps, and relaxed on r²SCAN+rVV10's forces at the k-point (¼, ¼, ¼). Values in r²SCAN, PBEsol and LDA are each relaxed again in that functional, on its own lattice, and HSE06's are single points on the r²SCAN+rVV10 structures. Energies, gaps and charges are taken on four k-points that include Γ, after a search for lower electronic states, which also tries spin in the main method, and in the others if the gap is narrow. A gap is between the last filled and the first empty level there, a defect's included. The smooth cutoff is centred at 570 eV, or 510 eV in HSE06. The cell's edges are free and its angles held, but for the monoclinic phase's own. The polar phase's long axis is a, its polar and spacer layers alternate along b, and its polar axis is c. Space groups are those of the pure oxides. Each phase was tested for a plateau by relaxing its atoms further, towards 0.001 eV/Å, and then its cell if they moved, and any fall of over 0.5 meV per formula unit was kept. The cations are in one fixed quasi-random arrangement. Coordinations are Hoppe's effective ones, with their weighted bond lengths. The search for the tetragonal phase leans against forms in which Hf and Zr lose their eighth bond, and of two searches for a sevenfold phase, one that keeps it whole is preferred to one that half collapses. Two cells' levels are lined up by the mean electrostatic potential at their O atoms. There is no vibrational, surface or interface energy.", "known_errors": ["The checks against measurements give mean differences, for r²SCAN+rVV10 unless another method is named. Our marks were set beforehand. A value's is in brackets, and changes between compositions or stresses have to be within 50% of their size, with 80% going the right way.", "The polar phase's lattice constants, against measured ones of HfO2 with Ce, Y or Zr and of ZrO2: 0.6% off on 16 values (mark 1%). This met our marks.", "The HSE06 gap, against a film of Hf0.5Zr0.5O2: 6% too high on 1 value (mark 10%). This met our marks.", "The tetragonal phase's energy over the monoclinic's at 0 K, against the heats of that change in hot HfO2 and ZrO2: 28% too high on 2 values (mark 30%); the change is 98% off. This missed our marks.", "Whether the dopants with which one lab found a high remanent polarisation (Y, La, Sr, Ba, Nd, Sm and Er) favour polar over monoclinic HfO2, at 6.25%, more than those with a low one (Al, Ga, In, Mg, Co and Ni): 42 of 42 pairs go the right way. This met our marks. The order within either group wasn't tested.", "Which way HfO2's phases move with more Y, Sr, Ba, Mg or Ce, against experiment: 5 of 6 go the right way. This met our marks. The wrong one is Mg's.", "Other dopants weren't checked, nor the effects of vacancies or strain.", "VASP's r²SCAN+rVV10 differs by 6% on 23 energies (of 36 meV per formula unit on average).", "In undoped crystals, on 33 energies (of 47 meV per formula unit on average), the differences from the RPA are 6% for r²SCAN+rVV10, 33% for r²SCAN, 13% for PBEsol, 35% for LDA and 50% for HSE06.", "A doped cell's stress-free phases are searched twice, the second time harder. So a lower form may remain.", "Another quasi-random arrangement of the dopants changed 84 energies between phases by 24% on average, and 28 meV per formula unit at most."], "doubts": ["Some of these results are doubtful; see the notes after them."], "energy_over_the_monoclinic_phase_meV_per_formula_unit": {"antipolar orthorhombic (Pbca)": {"r²SCAN+rVV10": 114.1, "r²SCAN": 135.8, "PBEsol": 119.1, "LDA": 91.3, "HSE06": 149.5, "methods_agree_on_the_sign": "yes"}, "tetragonal (P4₂/nmc)": {"r²SCAN+rVV10": 15.5, "r²SCAN": 27.7, "PBEsol": 28.2, "LDA": 17.6, "HSE06": 36.6, "methods_agree_on_the_sign": "yes"}}, "lowest_of_these": {"r²SCAN+rVV10": "monoclinic", "r²SCAN": "monoclinic", "PBEsol": "monoclinic", "LDA": "monoclinic", "HSE06": "monoclinic"}, "r²SCAN+rVV10_over_the_polar_phase_in_two_other_quasi_random_arrangements_searched_once_meV_per_formula_unit": ["no polar phase was found", "no polar phase was found"], "phases": {"polar orthorhombic (Pca2₁)": {"search": "PET-MAD relaxed 27 starts, of which 0 kept this phase, and r²SCAN+rVV10 refined 2.", "not_found": "In r²SCAN+rVV10 it relaxed to a structure nearer to the Pbcn phase. It ended 0.34 Å rms from the pure Pbcn phase, with 0 atoms over 0.7 Å from its sites, and 39% of the way to the polar phase. That end lies at +40.4 meV per formula unit from the monoclinic phase."}, "monoclinic (P2₁/c)": {"search": "PET-MAD relaxed 59 starts, of which 59 kept this phase, and r²SCAN+rVV10 refined 4.", "r²SCAN+rVV10": {"a_b_c_A": [5.315, 5.062, 5.044], "angles_deg": [90.0, 90.0, 96.9], "volume_per_cation_site_A3": 33.68, "by_element": {"Si": {"coordination": 4.4, "bond_A": 1.704, "bader_charge_e": 3.31}, "Hf": {"coordination": 6.3, "bond_A": 2.109, "bader_charge_e": 2.73}, "O": {"coordination": 2.7, "bond_A": 2.011, "bader_charge_e": -1.4}}}, "r²SCAN": {"a_b_c_A": [5.337, 5.079, 5.054], "angles_deg": [90.0, 90.0, 96.9]}, "PBEsol": {"a_b_c_A": [5.306, 5.062, 5.063], "angles_deg": [90.0, 90.0, 97.5]}, "LDA": {"a_b_c_A": [5.25, 5.016, 5.027], "angles_deg": [90.0, 90.0, 97.6]}, "gap_eV": {"r²SCAN+rVV10": 4.7, "r²SCAN": 4.72, "PBEsol": 4.06, "LDA": 4.0, "HSE06": 5.88}}, "antipolar orthorhombic (Pbca)": {"search": "PET-MAD relaxed 51 starts, of which 50 kept this phase, and r²SCAN+rVV10 refined 4.", "r²SCAN+rVV10": {"a_b_c_A": [5.135, 4.974, 5.05], "volume_per_cation_site_A3": 32.25, "by_element": {"Si": {"coordination": 4.4, "bond_A": 1.721, "bader_charge_e": 3.28}, "Hf": {"coordination": 6.7, "bond_A": 2.126, "bader_charge_e": 2.73}, "O": {"coordination": 2.9, "bond_A": 2.026, "bader_charge_e": -1.4}}}, "r²SCAN": {"a_b_c_A": [5.146, 4.992, 5.064]}, "PBEsol": {"a_b_c_A": [5.136, 4.971, 5.047]}, "LDA": {"a_b_c_A": [5.092, 4.932, 4.999]}, "gap_eV": {"r²SCAN+rVV10": 4.32, "r²SCAN": 4.35, "PBEsol": 3.73, "LDA": 3.81, "HSE06": 5.47}}, "tetragonal (P4₂/nmc)": {"search": "PET-MAD relaxed 75 starts, of which 74 kept this phase, and r²SCAN+rVV10 refined 10.", "r²SCAN+rVV10": {"a_b_c_A": [5.221, 5.025, 5.0], "volume_per_cation_site_A3": 32.79, "by_element": {"Si": {"coordination": 4.2, "bond_A": 1.685, "bader_charge_e": 3.31}, "Hf": {"coordination": 6.3, "bond_A": 2.112, "bader_charge_e": 2.73}, "O": {"coordination": 2.7, "bond_A": 2.008, "bader_charge_e": -1.4}}, "rms_shift_from_the_pure_phase_A": 0.38, "share_of_Hf_and_Zr_with_eight_bonds_of_those_that_vacancies_allow": 0.43}, "r²SCAN": {"a_b_c_A": [5.251, 5.043, 5.009]}, "PBEsol": {"a_b_c_A": [5.217, 5.029, 5.001]}, "LDA": {"a_b_c_A": [5.149, 4.98, 4.964]}, "gap_eV": {"r²SCAN+rVV10": 4.54, "r²SCAN": 4.54, "PBEsol": 4.0, "LDA": 4.0, "HSE06": 5.73}}, "non-polar orthorhombic (Pbcn)": {"search": "PET-MAD relaxed 51 starts, of which 51 kept this phase, and r²SCAN+rVV10 refined 2.", "not_found": "In r²SCAN+rVV10 it distorted past our own limits for counting it as that phase. It ended 0.34 Å rms from the pure Pbcn phase, with 0 atoms over 0.7 Å from its sites, and 39% of the way to the polar phase. That end lies at +40.4 meV per formula unit from the monoclinic phase."}}, "r²SCAN+rVV10_structure_of_the_polar_start's_end": {"cell_A": [[10.656, 0.0, 0.0], [0.0, 9.814, 0.0], [0.0, 0.0, 10.076]], "fractional_positions": {"Si": "0.0308 0.9923 0.0069; 0.2098 0.5046 0.2752; 0.5282 0.5167 0.5296; 0.4522 0.7504 0.7550", "Hf": "0.0322 0.0046 0.5113; 0.9923 0.2252 0.2453; 0.9789 0.2275 0.7570; 0.0115 0.4899 0.0280; 0.0045 0.4966 0.5080; 0.9982 0.7602 0.2628; 0.9875 0.7508 0.7727; 0.2530 0.0180 0.2621; 0.2423 0.0022 0.7746; 0.2872 0.2703 0.0433; 0.2627 0.2583 0.5222; 0.2147 0.4959 0.7697; 0.2645 0.7365 0.0049; 0.2615 0.7292 0.4997; 0.4983 0.0005 0.0236; 0.5013 0.9958 0.5185; 0.4992 0.2851 0.2942; 0.4858 0.2538 0.7625; 0.5345 0.5192 0.9888; 0.4763 0.7253 0.2585; 0.7158 0.9965 0.2676; 0.7050 0.9911 0.7692; 0.7655 0.2394 0.9988; 0.7684 0.2287 0.5005; 0.7411 0.4983 0.2539; 0.7400 0.5110 0.7449; 0.7794 0.7617 0.0240; 0.7789 0.7506 0.5191", "O": "0.1625 0.1517 0.1411; 0.1152 0.1426 0.3858; 0.1508 0.1344 0.6411; 0.0757 0.1020 0.8836; 0.0858 0.4052 0.1993; 0.1851 0.4142 0.4251; 0.0751 0.3849 0.6661; 0.1694 0.3894 0.9380; 0.1667 0.6225 0.1438; 0.0951 0.6248 0.3781; 0.1452 0.6315 0.6331; 0.0942 0.6288 0.8956; 0.0766 0.9152 0.1556; 0.1709 0.8853 0.4006; 0.0823 0.8944 0.6733; 0.1634 0.8915 0.9290; 0.4138 0.1420 0.1567; 0.3591 0.1284 0.4017; 0.3935 0.1075 0.6529; 0.3398 0.1197 0.9096; 0.3230 0.3912 0.2092; 0.4386 0.3853 0.4596; 0.3221 0.3520 0.6913; 0.4240 0.3690 0.9265; 0.4145 0.6347 0.0911; 0.3195 0.6192 0.3384; 0.4256 0.6283 0.5981; 0.3395 0.6376 0.8371; 0.3345 0.8782 0.1421; 0.4113 0.8533 0.4077; 0.3260 0.8405 0.6675; 0.4167 0.8593 0.8925; 0.6635 0.1224 0.1234; 0.5977 0.1237 0.3852; 0.6375 0.1277 0.6314; 0.5841 0.1305 0.8867; 0.5869 0.3923 0.1504; 0.6751 0.3614 0.3847; 0.5708 0.4061 0.6586; 0.6750 0.3959 0.9007; 0.6581 0.6344 0.1215; 0.5688 0.5885 0.3710; 0.6634 0.6029 0.5828; 0.5728 0.6445 0.8285; 0.5708 0.8870 0.1811; 0.6646 0.8862 0.4376; 0.5572 0.8665 0.6802; 0.6640 0.8965 0.9416; 0.9291 0.1087 0.0838; 0.8580 0.1069 0.3537; 0.9010 0.1110 0.6071; 0.8245 0.1286 0.8452; 0.8484 0.3580 0.1509; 0.9263 0.3417 0.4114; 0.8252 0.3537 0.6532; 0.9242 0.3567 0.9074; 0.9107 0.6262 0.1351; 0.8479 0.6090 0.3848; 0.9021 0.6156 0.6409; 0.8401 0.6301 0.8830; 0.8308 0.8533 0.1962; 0.9324 0.8485 0.4358; 0.8227 0.8504 0.6919; 0.9319 0.8753 0.9399"}}, "notes_on_the_results": {"doubts": ["The cell that is listed as the monoclinic phase is strongly distorted, and lies 35% of the way to the tetragonal phase.", "The cell that is listed as tetragonal is so only on average. It has distorted with the cell's own period, and only 43% of the Hf and Zr that could have eight bonds keep them. An undistorted tetragonal phase would lie higher."]}, "run_times": ["one phase's search with PET-MAD, and its r²SCAN+rVV10 relaxations in our DFT code, 20 runs (96 atoms): 308 to 1,415 s each on 4 vCPUs (AMD EPYC).", "tighter r²SCAN+rVV10 relaxations of the phases in our DFT code, 9 runs (96 atoms): 67 to 266 s each on 8 vCPUs (AMD EPYC, Intel Xeon).", "r²SCAN+rVV10 single points in our DFT code, with a search for lower electronic states and Bader charges (96 atoms): 527 s on 16 vCPUs (AMD EPYC).", "the phases, bands and saddle relaxed again in r²SCAN, in our DFT code, with steps from PET-MAD (96 atoms): 232 s on 8 vCPUs (AMD EPYC).", "tighter r²SCAN relaxations of the phases in our DFT code (96 atoms): 340 s on 8 vCPUs (Intel Xeon).", "r²SCAN single points in our DFT code, with a search for lower electronic states (96 atoms): 144 s on 16 vCPUs (AMD EPYC).", "the phases, bands and saddle relaxed again in PBEsol, in our DFT code, with steps from PET-MAD (96 atoms): 185 s on 8 vCPUs (AMD EPYC).", "tighter PBEsol relaxations of the phases in our DFT code (96 atoms): 286 s on 8 vCPUs (Intel Xeon).", "PBEsol single points in our DFT code, with a search for lower electronic states (96 atoms): 30 s on 16 vCPUs (AMD EPYC).", "the phases, bands and saddle relaxed again in LDA, in our DFT code, with steps from PET-MAD (96 atoms): 261 s on 8 vCPUs (AMD EPYC).", "tighter LDA relaxations of the phases in our DFT code (96 atoms): 113 s on 8 vCPUs (AMD EPYC).", "LDA single points in our DFT code, with a search for lower electronic states (96 atoms): 42 s on 16 vCPUs (AMD EPYC).", "HSE06 single points in our DFT code, with a search for lower electronic states (96 atoms): 28 s on one H200."]}